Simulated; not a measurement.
{"formula": "TmNiAl", "space_group": "P-62m", "property": "optical response and colour of a metal", "method": {"name": "r²SCAN", "program": "our DFT code", "known_error": "In our tests on 21 metals, its reflectance near 633 nm missed the measured one by 4 percentage points in the median, but by 19 to 28 in copper, TiN and AuAl₂, and in an earlier test by 38 in VN."}, "notes": ["The spectrum is that of independent particles, without local fields or spin–orbit coupling. The free electrons' damping isn't calculated, but taken as 0.1 eV. The transitions between bands are smeared by 0.1 eV, and their lifetimes, which would smooth peaks and dips, are left out.", "A reflectance is a flat surface's at normal incidence, and the colour is that of its mirror reflection in daylight. They and ε are means over polarisations. The film is free-standing and has that mean ε, and the sunlight is AM1.5G. The sphere is far smaller than the wavelength, and a value for a range is a mean over photon energy. The dip is the lowest clear local minimum from 390 to 750 nm, and its place is only rough.", "The 4f electrons of Tm are held in the core, so every transition from or to them is missing.", "The lowest plasmon is taken as the first energy at which ε₁ rises through zero with an ε₂ under 2, or under 5 if that zero is sharp. The strongest peak of energy loss can lie far higher. Over 8 eV ε₁ often grazes zero, so the plasmon can be many eV wide, and another zero could have counted. Its energy hasn't been tested against measurement.", "The remaining notes are on the crystal's structure and ground state.", "A real form can lie above another if it is made at high pressure or temperature. DFT can also misrank two forms, as r²SCAN puts rutile above anatase, and hcp Co above bcc.", "Tm is calculated as trivalent, with its 4f electrons held in the core, so their moment and levels are left out. Its PAW file is pslibrary's, regenerated with an added f projector that was set by agreement with VASP."], "caution": "The crystal's structure or ground state is in some doubt; see the notes after the results.", "structure": {"cell": {"a": 6.908, "c": 3.761}, "sites": [["Tm", "3f", 0.4171, 0, 0], ["Ni", "1a", 0, 0, 0], ["Ni", "2d", "1/3", "2/3", 0.5], ["Al", "3g", 0.7627, 0, 0.5]], "relaxed_in": "r²SCAN", "starting_structure": "a calculated one from the Materials Project"}, "values": {"unscreened_plasma_energy_of_free_electrons_eV": 4.27, "least_unscreened_plasma_energy_over_polarisations_eV": 3.49, "polarisation_of_plasmon_and_onset": "along c", "lowest_plasmon_eV": 15.52, "interband_onset_eV": null, "reflectance_percent": {"450 nm": 53, "550 nm": 54, "633 nm": 49, "650 nm": 48}, "permittivity_at_633_nm": {"ε1": 4.1, "ε2": 18}, "dip_in_reflectance": {"wavelength_nm": 670, "reflectance_percent": 47}, "interband_ε2": {"0.5 eV": 49, "0.75 eV": 41, "1 eV": 29, "1.25 eV": 25, "1.5 eV": 15, "2 eV": 19, "3 eV": 14, "5 eV": 6.7}, "colour_CIELAB": {"L*": 78, "a*": -4, "b*": -1, "C*": 4}, "sunlight_absorbed_by_an_opaque_piece_percent": 40, "daylight_through_a_10_nm_film_percent": 22, "width_of_hyperbolic_range_eV": 0.0, "absorption_of_a_small_sphere_in_water_um2_per_um3": {"400 to 700 nm": 15, "700 to 1350 nm": 7.0}, "mean_interband_ε2_from_800_to_2500_nm": 31}, "ground_state": {"method": "r²SCAN", "program": "our DFT code", "energy_above_hull_meV_per_atom": 9, "magnetic_order_without_4f_moments": "none"}, "notes_on_the_results": {"notes": ["The free electrons' plasma energy is 4.27 eV (3.5 across c and 5.5 along c). The plasmon is given for light polarised along c, where the crystal conducts best. That polarisation's ε₁ first rises through zero at 1.45 eV, but with an ε₂ of 12 that is too damped to count as a plasmon. The lowest zero that is sharp, or has little loss, is the plasmon at 15.52 eV.", "Up to 8 eV, the mean ε₂ of the transitions between bands has a local peak of 21 at 2.2 eV. For light polarised along c, the ε₂ of the transitions between bands is already over 1 at 0.3 eV, the lowest energy that is looked at, so no onset is given. A clear window, in which it stays under 1 just above the plasmon, is looked for only where the plasmon lies under 5 eV.", "At 633 nm, depending on the polarisation, it reflects 48% across c and 52% along c, a contrast of 4 points.", "The absorption of a small sphere of it in water has no strong, clear peak between 0.5 and 5 eV, but rises to 76 μm² per μm³ by 5 eV. The sphere's plasmon needs ε₁ near −3.5 and a small ε₂.", "From 1.45 eV to 1.77 eV, ε₁ is negative for one polarisation and positive for another, and that is the widest of several such stretches. But to count as hyperbolic it has to be larger in size than ε₂ in both, and no such range is 0.05 eV wide. Within that stretch it comes nearest at 1.66 eV, where ε is −3.4 + 14i across c and 3.9 + 17i along c.", "The remaining notes are on the crystal's structure and ground state.", "The crystal lies 9 meV per atom above another structure of this formula, one built by analogy with a form of TmNiGa, in space group Pnma."]}, "run_times": {"this_property": ["Our DFT code, r²SCAN single point with independent-particle optics (9 atoms, 588 k-points, 77 empty bands): 28 min on 4 vCPUs (AMD EPYC)."]}}